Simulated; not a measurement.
{"formula": "Sr3SbBO3", "space_group": "P6_3/mmc", "property": "point defect", "of": {"defect": "F on O's site"}, "method": {"name": "HSE06 supercell at one k-point, with the atoms held where r²SCAN left them after a search in PBEsol, and corrected for its size", "program": "VASP 6.6.1, with our DFT code for the band gap and the permittivities, and pydefect 0.10.1 for the correction"}, "notes": ["Charges from +1 to −1 were calculated, in a supercell of 64 atoms whose images lie 10.7 Å apart. There, at one mean-value k-point, away from Γ, VASP relaxed ten defect structures with PBEsol, and then, with r²SCAN, the best at each charge that the defect held. A relaxation stops, often at its first step in the second functional, once it is predicted to gain under 4 meV more in the first or 8 meV in the second, and that gain is counted. One that runs out of steps may have up to 50 meV left. The size correction (after Kumagai and Oba) uses a static permittivity of 10.4 to 11.3 by axis.", "Only the nearest neighbours are listed, so longer bonds may be left out.", "The remaining notes are on the crystal's structure and ground state.", "The gap in r²SCAN is typically 20 to 30% too narrow, by our tests.", "With spin–orbit coupling a gap in r²SCAN is usually too narrow, so it needn't be nearer the real one than the gap without."], "caution": "Some of these results are doubtful; see the notes after them.", "structure": {"cell": {"a": 5.344, "c": 13.673}, "sites": [["Sr", "2b", 0, 0, 0.25], ["Sr", "4f", "1/3", "2/3", 0.6112], ["Sb", "2a", 0, 0, 0], ["B", "2c", "1/3", "2/3", 0.25], ["O", "6h", 0.4829, 0.9658, 0.25]], "relaxed_in": "r²SCAN", "starting_structure": "a calculated one, made by putting other elements into a structure from the Materials Project or the Crystallography Open Database and relaxing it with the learned potential PET-OMat"}, "values": {"host_band_gap_eV": 2.93, "stable_charges": null, "transition_levels": [{"charges": "+1/-1", "above_valence_band_eV": null, "below_conduction_band_eV": null}]}, "ground_state": {"method": "r²SCAN", "program": "our DFT code", "energy_above_hull_meV_per_atom": 0, "magnetic_order": "none"}, "notes_on_the_results": {"notes": ["VASP then ran HSE06 on four of the defect's structures and on the perfect cell, with the atoms held. Those are the states that were stable in r²SCAN or might become so, and the hybrid hasn't tested any other charge. The valence-band top is the perfect cell's highest level, moved by r²SCAN's step from its k-point to the true top, and the gap of 2.9 eV is HSE06's by our DFT code. These values leave out spin–orbit coupling, which narrows the ground state's gap by 0.15 eV.", "As the Fermi level rises through the gap, the defect's charge seems to go from +1 to −1. (+1/−1) isn't settled: at a charge of 0, the study in r²SCAN, with self-interaction taken out, traps its electron, and the hybrid binds it less than that study does, and by under 0.6 eV if at all, on a structure from that study. Whatever that state's energy, the charges +1 and −1 cross 2.58 eV above the valence-band top and 0.35 eV below the conduction-band bottom, so the donor level is at least that deep. The charge of −1 may not be stable at all, since the state at a charge of 0 may lie lower.", "Counting from the valence-band top, the study from r²SCAN's energies, in the same gap, has (+1/0) at 2.34 eV; (0/−1) at 2.53 eV. That study's energy at a charge of 0 isn't plain r²SCAN's, whose self-interaction tends to spread a carrier. The trapped electron's energy is taken from its orbital, as calculated in the same structure without that carrier. Not all of that study's levels are settled.", "At a charge of +1, it has 1 B at 1.49 Å, where O had 1 B at 1.38 Å. At a charge of −1, it has 1 B at 2.29 Å, 4 Sr at 2.33 to 2.61 Å and 4 O at 2.68 to 2.74 Å, where O had 1 B at 1.38 Å, 2 O at 2.40 Å and 3 Sr at 2.55 to 2.68 Å, and lies 0.4 Å off the site, and one B atom has moved 0.8 Å away from the defect's site.", "With self-interaction taken out, the study in r²SCAN traps an electron 0.59 eV from the conduction-band bottom, at a charge of 0. Methods can differ by half an eV or more on such a carrier, even on one structure.", "These further numbers aren't settled. A state at a charge of 0 isn't counted, since a carrier is bound less than in r²SCAN with its self-interaction taken out. If it is counted, then by HSE06's own states, at +1, 0 and −1, the metastable (+1/0) lies 0.17 eV below the conduction-band bottom.", "HSE06 often makes so wide a gap too narrow, by a few tenths of an eV or, in the widest, by over 2 eV, so levels may lie further from one edge or both than is given, and one just inside the true gap may be missed."], "on_the_method": {"known_error": "Twenty donors' levels were 0.13 eV from measured ones on average, but the eight deeper than 0.1 eV were 0.3 off and the worst 1.2."}}, "run_times": {"this_property": ["Our DFT code, r²SCAN single point (16 atoms, 50 k-points): 6 s on 4 vCPUs (AMD EPYC 9R45).", "Our DFT code, HSE06 single point with band energies (16 atoms, 50 k-points, bands at 3 k-points): 56 s on 16 vCPUs (AMD EPYC).", "Our DFT code, r²SCAN single point with band energies (16 atoms, 108 k-points, bands at 4 k-points): 11 s on 4 vCPUs (Intel Xeon Platinum 8375C).", "Our DFT code, r²SCAN DFPT Γ-point phonons, permittivity and Born charges with their ground state (16 atoms, 50 k-points, further k-points of its own for the field's response): 5.2 min on 4 vCPUs (Intel Xeon Platinum 8175M).", "pydefect, finite-size charge corrections, 15 runs: 2 to 5 s each on 4 vCPUs, summing to 40 s.", "Its runs, timed or not, include those on the perfect crystal, and the semilocal search for the defect's structures."]}}